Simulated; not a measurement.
{"formula": "Hf2Cr4Ge5", "space_group": "Ibam", "property": "magnetic ground state among collinear orders", "method": {"name": "r²SCAN", "program": "dft", "known_error": "On metals of V to Ni other than oxides and halides in our tests, it told rightly whether a magnet has a net moment or is an antiferromagnet in 82 of 96, made strong magnets' net moments 14% too large on average, and gave moments to 13 of 22 that have no magnetic order. Its competing phases and elements may have used one too. Put on one zero, their energies agreed within 0.13 meV per atom in nine of ten, but about one magnetic run in fifty ended in another state."}, "notes": ["The moments are spins alone, and a site's is that within a sphere whose radius is about 0.4 of its atom's shortest bond.", "A label such as Cr1 counts that element's sites, in the structure's order.", "The values with spin–orbit coupling rest on a further run, with no atom moved and the spins started along c. All the others leave it out.", "r²SCAN puts the magnetic metals Cr, Fe and Co too low in energy beside many of their compounds, so one that has been made can seem unstable, most of all where that element is among its competing phases.", "r²SCAN can give a metal moments that are too large, or that the real one lacks, and can choose the wrong order.", "r²SCAN's large moments on Cr made several metals' volumes over 5% too large in our tests."], "caution": "Some of these results are doubtful; see the notes after them.", "values": {"magnetic_order": "antiferromagnetic", "kind_of_order_is_decided_in_this_method": true, "net_moment_μB_per_formula_unit": 0.0, "site_moments_μB": {"Hf": [0.05, -0.05, 0.02, -0.02], "Cr1": [2.77, -2.77], "Cr2": [2.81, -2.81]}, "with_spin_orbit": {"sizes_of_spin_moments_μB": {"Cr": 2.79}}, "without_it_on_the_same_k_points": {"sizes_of_spin_moments_μB": {"Cr": 2.79}}, "list_of_orders": [{"order": "the ground state's order (spins opposed in all of the Cr1–Cr1 pairs at 2.65 Å, all of the Cr2–Cr2 pairs at 3.33 Å, half of the Cr1–Cr1 pairs at 4.37 Å and all of the Cr2–Cr2 pairs at 4.37 Å)", "energy_meV_per_magnetic_atom": -117}, {"order": "spins opposed in all of the Cr1–Cr1 pairs at 2.65 Å, all of the Cr2–Cr2 pairs at 3.33 Å, all of the Cr1–Cr1 pairs at 4.37 Å and all of the Cr2–Cr2 pairs at 4.37 Å", "energy_meV_per_magnetic_atom": -105}, {"order": "spins opposed in all of the Cr1–Cr1 pairs at 2.65 Å, all of the Cr2–Cr2 pairs at 3.33 Å, all of the Cr1–Cr1 pairs at 4.37 Å and none of the Cr2–Cr2 pairs at 4.37 Å", "energy_meV_per_magnetic_atom": -105}, {"order": "parallel spins", "energy_meV_per_magnetic_atom": 0}]}, "structure": {"cell": {"a": 7.891, "b": 16.556, "c": 5.294}, "sites": [["Hf", "8j", 0.117, 0.1429, 0], ["Cr", "8g", 0, 0.307, 0.25], ["Cr", "8j", 0.2457, 0.4389, 0], ["Ge", "4a", 0, 0, 0.25], ["Ge", "8j", 0.0819, 0.567, 0], ["Ge", "8j", 0.203, 0.7896, 0]], "relaxed_in": "r²SCAN", "starting_structure": "a calculated one from the Materials Cloud three-dimensional crystals database, as copied in the data set Massive Atomic Diversity"}, "ground_state": {"method": "r²SCAN", "program": "dft", "energy_above_hull_meV_per_atom": 4}, "notes_on_the_results": {"notes": ["By their coarse meshes of k-points, the list's energies can be several meV off.", "Spins are opposed in all of the Cr1–Cr1 pairs at 2.65 Å and in half of the Cr1–Cr2 pairs at 3.21 Å.", "This is the lowest state found from 63 collinear starts. The list's distances and energies, per Cr, are from rougher runs with fewer k-points, on one structure close to the final one. With the two compared states relaxed and with the full k-points, this state lies 93 meV per Cr below parallel spins. The list leaves out further states, from −104 up.", "By our own fit to the orders' energies, the couplings compete. So a non-collinear order, which this search leaves out, may be lower.", "In its magnetic order, a distortion strains the crystal by up to 0.6% and shifts atoms by up to 0.06 Å, which is averaged out in the structure that is given."]}}